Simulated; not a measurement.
{"formula": "V3S5", "space_group": "P1", "property": "a calculation that gave no result", "of": {"calculation": "a fit to the energies of spin orders", "settings": {"transition": "Néel"}}, "method": {"name": "a fit to the energies of spin orders, for the crystal as relaxed in r²SCAN", "program": "The DFT code for the ground state"}, "notes": ["The remaining notes are on the crystal's structure and ground state.", "r²SCAN can choose the wrong magnetic order, or give one to a crystal that really has none."], "caution": "The crystal's structure or ground state is in some doubt; see the notes after the results.", "structure": {"cell": {"a": 5.58, "b": 7.112, "c": 7.832, "alpha": 110.81, "beta": 97.18, "gamma": 104.92}, "sites": [["V", "1a", 0, 0, 0], ["V", "1a", 0.0706, 0.2906, 0.8008], ["V", "1a", 0.1991, 0.3955, 0.3934], ["V", "1a", 0.4132, 0.8018, 0.7985], ["V", "1a", 0.6074, 0.1938, 0.1935], ["V", "1a", 0.7991, 0.598, 0.5958], ["S", "1a", 0.0444, 0.652, 0.8916], ["S", "1a", 0.1024, 0.9419, 0.7042], ["S", "1a", 0.2411, 0.0559, 0.2921], ["S", "1a", 0.3028, 0.3406, 0.1008], ["S", "1a", 0.4331, 0.4503, 0.6922], ["S", "1a", 0.4956, 0.7368, 0.498], ["S", "1a", 0.6396, 0.852, 0.0927], ["S", "1a", 0.7032, 0.1453, 0.8995], ["S", "1a", 0.8427, 0.2525, 0.4946], ["S", "1a", 0.9007, 0.5401, 0.3025]], "relaxed_in": "r²SCAN", "starting_structure": "a guess, made by putting other elements into another crystal's structure, and relaxing or resizing it with learned potentials"}, "ground_state": {"method": "r²SCAN", "program": "dft", "energy_above_hull_meV_per_atom": 55, "magnetic_order": "antiferromagnetic"}, "notes_on_the_results": {"notes": ["The calculation in r²SCAN gave no ordering temperature. The couplings were to be fitted to the energies of collinear orders. 14 runs were made, in cells of up to 32 atoms, of which 13 are left out, for moments that changed their sizes or directions. The k-meshes have 40 points. That leaves too few to fix the couplings, so there are no values. Spins that turn over or change size with their order don't follow a Heisenberg model.", "The remaining notes are on the crystal's structure and ground state.", "Another structure of this formula, one from the Materials Project in space group P-1, lies 30 meV per atom below the crystal.", "Calculated moments can open a gap as narrow as this crystal's in one that is really a metal, as r²SCAN's do in TaSe₂, though a real gap may also be wider."]}, "run_times": {"this_calculation": ["r²SCAN single point, 14 runs (spin-polarised): from 60 s (16 atoms, 80 k-points) to 9.2 min (32 atoms, 40 k-points) on 16 vCPUs, summing to 44 min."]}}